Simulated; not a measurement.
{"formula": "AcCuOsO6", "space_group": "P1", "property": "relaxed structure and formation energy", "method": {"name": "r²SCAN", "program": "dft", "known_error": "On oxides and halides in our tests, it missed measured formation enthalpies by 0.07 eV per atom and volumes by 1% on average."}, "notes": ["The values with spin–orbit coupling rest on a further run, with no atom moved and the spins started along c. All the others leave it out.", "The hull is built from a list of measured and predicted phases of these elements, in the same method. Most of those were relaxed by a learned potential and then loosely by DFT, which in a few left the potential's cell as it was.", "In our tests the cohesive energies of 22 transition metals missed by 0.4 eV per atom on average, and a compound carries its elements' errors in proportion.", "A label such as Cu1 counts that element's sites, in the structure's order.", "The formation energy is relative to fcc Cu, fcc Ac, hcp Os and O₂ molecules.", "Our list of phases has no other structure of this formula, so none was compared.", "r²SCAN binds monovalent Cu in oxides too weakly against divalent Cu and the metal, by about 0.1 eV for each Cu atom in our test against measurement. So it makes Cu₂O unstable against CuO and Cu, though the real one is stable.", "Actinium has no stable isotope, so this crystal is radioactive.", "Its gap is called direct or indirect in the zone of the magnetic cell, which is twice as large as the crystal's primitive cell and folds its bands.", "The magnetic orders were compared without spin–orbit coupling, which is strong on Os, and can change which is lowest.", "r²SCAN can choose the wrong magnetic order, or give one to a crystal that really has none."], "caution": "Some of these results are doubtful; see the notes after them.", "values": {"formation_energy_eV_per_atom": -1.747, "energy_above_hull_meV_per_atom": 45, "cohesive_energy_eV_per_atom": 5.37, "band_gap_eV": 0.28, "gap_is_direct": true, "least_direct_gap_eV": 0.28, "density_g_per_cm3": 7.69, "volume_Å3_per_atom": 13.85, "magnetic_order": "antiferromagnetic", "kind_of_order_is_decided_in_this_method": true, "net_moment_μB_per_formula_unit": 0.0, "formation_energy_with_spin_orbit_eV_per_atom": -1.749, "band_gap_with_spin_orbit_eV": 0.25, "dimensions_of_bonding": 3, "is_polar": true, "nearest_neighbours_Å": {"Os–O": 1.78, "Cu–O": 1.88, "Ac–O": 2.45}, "neighbours": {"Cu1 and Cu2": "6 O (4 at 1.88 to 1.94 and 2 at 2.37 to 2.45 Å)", "Ac1": "6 O at 2.45 to 2.67 Å [AcO₆ octahedron, angles 77 to 115°; 1 more O at 3.18 Å]", "Ac2": "7 O at 2.45 to 3.03 Å [1 more O at 3.17 Å]", "Os1 and Os2": "6 O at 1.78 to 1.99 Å [OsO₆ octahedron, uneven bonds, angles 76 to 111°]", "O1, O2, O3, O4, O9, O10, O11 and O12": "1 Os at 1.91 to 1.99 Å, 1 Cu at 1.88 to 1.94 Å (Os–O–Cu 101 to 107°) and 1 Ac at 2.45 to 2.52 Å", "O5, O7 and O8": "1 Os at 1.78 to 1.81 Å, 1 Cu at 2.37 to 2.45 Å and 1 Ac at 2.65 to 2.72 Å", "O6": "1 Os at 1.83 Å, 1 Cu at 2.39 Å and 2 Ac at 2.62 and 3.03 Å"}, "shortest_distances_of_other_pairs_Å": {"Cu–Os": 2.98, "Cu–Ac": 3.66, "Ac–Os": 3.74}, "lowest_mixture_of_other_formulas": [{"formula": "Ac3Os2O10", "space_group": "C2/m", "share_of_atoms": 0.417, "formation_energy_eV_per_atom": -2.552, "structure_is_by_analogy": true}, {"formula": "OsO4", "space_group": "C2/c", "share_of_atoms": 0.278, "formation_energy_eV_per_atom": -1.023, "structure_is_from": "the Materials Project"}, {"formula": "CuO", "space_group": "C2/c", "share_of_atoms": 0.167, "formation_energy_eV_per_atom": -0.771, "structure_is_from": "the Materials Project"}, {"formula": "AcCuO3", "space_group": "Pm-3m", "share_of_atoms": 0.139, "formation_energy_eV_per_atom": -2.277, "structure_is_from": "the Materials Project"}], "energy_above_that_mixture_meV_per_atom": 45}, "structure": {"cell": {"a": 5.199, "b": 5.226, "c": 9.236, "alpha": 85.44, "beta": 85.52, "gamma": 87.7}, "sites": [["Cu", "1a", 0, 0, 0], ["Cu", "1a", 0.0014, 0.5027, 0.5019], ["Ac", "1a", 0.4966, 0.4578, 0.845], ["Ac", "1a", 0.498, 0.944, 0.3477], ["Os", "1a", 0.0122, 0.9876, 0.6664], ["Os", "1a", 0.9999, 0.4866, 0.1679], ["O", "1a", 0.1687, 0.6331, 0.3186], ["O", "1a", 0.1906, 0.1199, 0.8195], ["O", "1a", 0.2019, 0.6918, 0.0236], ["O", "1a", 0.2057, 0.1937, 0.5206], ["O", "1a", 0.2501, 0.2368, 0.1528], ["O", "1a", 0.2644, 0.7365, 0.6422], ["O", "1a", 0.7507, 0.3914, 0.3029], ["O", "1a", 0.7737, 0.8796, 0.8043], ["O", "1a", 0.7888, 0.8119, 0.1418], ["O", "1a", 0.801, 0.3139, 0.6494], ["O", "1a", 0.8359, 0.8386, 0.5214], ["O", "1a", 0.8368, 0.335, 0.018]], "relaxed_in": "r²SCAN", "before_relaxation": {"source": "a calculated one from the Alexandria database", "space_group": "C2", "cell": {"a": 5.206, "b": 9.575, "c": 5.184, "beta": 93.11}, "sites": [["Cu", "2a", 0, 0, 0], ["Ac", "2b", 0, 0.6467, 0.5], ["Os", "2a", 0, 0.3271, 0], ["O", "4c", 0.1363, 0.1867, 0.8], ["O", "4c", 0.1835, 0.4821, 0.8069], ["O", "4c", 0.2243, 0.8574, 0.7719]]}}, "notes_on_the_results": {"notes": ["DFT reaches this structure both by itself and after a learned potential has taken the relaxation's first steps. No distortion of lower symmetry was looked for, except any that an order of spins or orbitals brings, so the crystal may be unstable against one.", "The crystal's relaxation began in space group C2 with 9 atoms in the primitive cell, and didn't keep that symmetry.", "Through its 6 O, Cu1 shares edges with 3 Os, and corners with 6 Ac. Through its 6 O, Cu2 shares edges with 1 Ac and 3 Os, and corners with 5 Ac. Through its 6 O, Ac1 shares corners with 6 Cu, 1 Ac (Ac–O–Ac 127°) and 6 Os. Through its 7 O, Ac2 shares edges with 1 Cu and 1 Os, and corners with 5 Cu, 1 Ac and 5 Os. Through its 6 O, Os1 shares edges with 3 Cu and 1 Ac, and corners with 5 Ac. Through its 6 O, Os2 shares edges with 3 Cu, and corners with 6 Ac.", "Spin–orbit coupling changes the gap by at most a third, and on average narrows the direct gaps by under a third of the least one, so the bands are taken not to be inverted by it. Its band edges weren't searched for again with spin–orbit coupling, so its gap with that may be too wide.", "Without a U, the gap in r²SCAN of a compound with moments on an open d shell can be several times too narrow."]}, "run_times": {"relaxation_and_ground_state": ["The learned potential PET-MAD, first guess at the structure, which DFT may not use (9 atoms): 19 s on 4 vCPUs (Intel Xeon).", "r²SCAN single point, 17 runs (9 atoms): from 25 s (144 k-points, light settings) to 3.8 min (240 k-points, spin-polarised, light settings) on 4 vCPUs (Intel Xeon), summing to 22 min.", "r²SCAN single point, 25 runs: from 21 s (18 atoms, 80 k-points, spin-polarised, light settings) to 43 min (36 atoms, 288 k-points, spin-polarised) on 16 vCPUs, summing to 82 min.", "r²SCAN relaxation, 9 runs: from 1.7 min (18 atoms, 144 k-points, spin-polarised, 2 steps) to 37 min (36 atoms, 48 k-points, spin-polarised, 26 steps) on 16 vCPUs (Intel Xeon), summing to 68 min.", "r²SCAN relaxation (9 atoms, 81 k-points, 6 steps): 1.8 min on 4 vCPUs (Intel Xeon).", "r²SCAN single point with band energies, 3 runs (36 atoms, spin-polarised): from 3.1 min (32 k-points, bands at 15 k-points) to 18 min (288 k-points, bands at 31 k-points) on 16 vCPUs, summing to 37 min.", "r²SCAN+SOC single point with band energies (36 atoms, 32 k-points, bands at 15 k-points): 21 min on 16 vCPUs (Intel Xeon).", "Together these used 57 vCPU-hours."]}}